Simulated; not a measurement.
{"fragment": "CH3NC(CH3)N", "formula": "C3H6N2", "face": "RuAl(100)", "about": "Part of a network of reactions for the thermal atomic layer deposition of RuAl on itself. The slab was cut from the crystal at rev-vdW-DF2's lattice (a = 2.993 Å), and is 8.8 Å thick, with its lowest 57% of atoms held and Al outermost. In rev-vdW-DF2 it had the lowest surface energy of 8 endings of 5 low-index faces that aren't polar, each in its smallest cell, at chemical potentials midway between those of the film's equilibria with its two neighbouring solids. In rev-vdW-DF2's tests of this slab with Cl, CO and an adatom, a finer k-mesh than the energies' moved an energy of adsorption by up to 0.02 eV (0.9%), a wider cell (where the site was the same) by 0.02 eV (0.9%), and more held layers by 0.02 eV (1.2%), where the percentages are of those energies' mean size.", "method": "Plane-wave PAW DFT. rev-vdW-DF2 made the structures and vibrations, from starts that learned potentials proposed, and r²SCAN+rVV10, optB88-vdW and RPBE are single points on those structures. optB88-vdW is close kin to rev-vdW-DF2, so their agreement shows little, and RPBE has no dispersion, so it binds large fragments too weakly. A star marks what is adsorbed. Each fragment is alone in its cell on a clean face, where a film that grows is crowded and rough. Energies are electronic, with no zero-point energy unless they say so. The slab is Al48Ru36, with its lowest 48 atoms held, in a cell of 1.07 nm² by 25 Å, with a dipole correction. Its k-mesh is 2×2 shifted for structures and 3×3 for energies, which are extrapolated from a Gaussian smearing of 0.2 eV. Each energy had a search for lower electronic states. rev-vdW-DF2's also tested for a magnet, and the other methods have spin only where it found one. Free molecules and solids were relaxed in rev-vdW-DF2 too, in cells and meshes of their own, and each method has one cutoff for them and the slab. Atoms count as bonded within 1.22 times the sum of their covalent radii plus 0.1 Å, and hollows of different stacking aren't told apart. Wavenumbers are with the slab held still, so by the reduced mass the stretch of a bond to one of its atoms is too low, by up to about half where that atom is much the lighter.", "search": "The learned potential PET-MAD relaxed 112 starts, which were made by docking it at random sites. It then tried 96 changes to the lowest. Another learned potential relaxed 144 more starts. DFT relaxed 2 of the proposed structures.", "known_errors": ["Against 9 binding energies of H, O and small molecules on Ru, Rh and Ir, derived from measurements, the mean absolute error was 0.33 eV (29% of the mean size) in rev-vdW-DF2, 0.49 (43%) in r²SCAN+rVV10, 0.33 (29%) in optB88-vdW and 0.29 (25%) in RPBE. In rev-vdW-DF2, all of them were too strong. RPBE's error is mostly that of NH₃ and two alkanes, which it binds too weakly or not at all. In rev-vdW-DF2, 7 differences between them of over 0.2 eV (0.61 on average) were 25% off, and 100% had the right sign. So rev-vdW-DF2 missed our pass mark (0.2 eV and 25%, with differences under 50% off and 85% right in sign). Trends between faces are barely tested. No measured case had a halogen, a precursor or a large ligand, or was on Mo or a compound.", "A random 75 early fragments were searched again, about three times as hard and from another seed. In rev-vdW-DF2 that found a state over 0.1 eV lower (3% of a mean formation energy) in 6 of them, by at most 0.8 eV. The larger ones among them had had about 50 to 65 starts on PET-MAD, where later ones have 112."], "formation_energy_eV": {"reaction": "3 CH4(g) + 2 NH3(g) → CH3NC(CH3)N* + 6 H2(g)", "rev-vdW-DF2": 1.82, "r²SCAN+rVV10": 2.4, "optB88-vdW": 1.59, "RPBE": 3.26, "range": "1.67 eV, 74% of their mean size (0.81 eV without RPBE)", "signs": "agree"}, "in_rev-vdW-DF2": {"bonded": "N to 1 Al; N to 2 Al", "bonds_to_the_slab_Å": {"N5–Al(s)": [1.97], "N11–Al(s)": [1.94, 1.97]}, "own_bonds_Å": {"C1–N5": 1.46, "N5–C6": 1.34, "C6–C7": 1.51, "C6–N11": 1.34}, "bader_charge_e": -1.68, "bader_charges_e": {"C1": 0.33, "N5": -1.36, "C6": 0.99, "C7": 0.01, "N11": -1.69}, "work_function_eV": {"clean": 3.36, "with_it": 3.04}, "largest_move_of_a_slab_atom_Å": 0.21, "structure_Å": "C1 0.00 0.00 3.08; H2 -0.19 0.54 4.02; H3 -0.01 -1.08 3.30; H4 1.01 0.27 2.74; N5 -0.95 0.36 2.04; C6 -2.27 0.27 2.28; C7 -2.76 -0.45 3.51; H8 -2.46 0.08 4.43; H9 -3.85 -0.52 3.49; H10 -2.32 -1.46 3.58; N11 -3.17 0.74 1.40; Al(s) -0.36 0.54 0.17; Al(s) -4.39 -0.18 0.16; Al(s) -2.85 2.12 0.07"}, "doubts": ["Some of these results are doubtful; see the notes after them."], "notes_on_the_results": {"doubts": ["It had the program's warning on its electronic state: density in vacuum."]}, "run_times": ["a search for a fragment's poses with the learned potential PET-MAD (95 atoms): 481 s on 16 vCPUs (AMD EPYC).", "relaxations with a learned potential, and not DFT (95 atoms): 23 s on one shared H100.", "rev-vdW-DF2 relaxation of a slab, 3 runs (84 to 95 atoms): 28 to 394 s each on 16 vCPUs (AMD EPYC, Intel Xeon).", "rev-vdW-DF2 single point on a slab, with a search for lower electronic states, 3 runs (84 to 95 atoms): 19 to 265 s each on 16 vCPUs (AMD EPYC).", "r²SCAN+rVV10 single point on a slab, with a search for lower electronic states, 2 runs (84 to 95 atoms): 89 to 288 s each on 16 vCPUs (AMD EPYC, Intel Xeon).", "optB88-vdW single point on a slab, with a search for lower electronic states, 2 runs (84 to 95 atoms): 42 to 51 s each on 16 vCPUs (AMD EPYC).", "RPBE single point on a slab, with a search for lower electronic states, 2 runs (84 to 95 atoms): 21 to 111 s each on 16 vCPUs (AMD EPYC, Intel Xeon).", "rev-vdW-DF2 force constants of an adsorbate by finite differences in the DFT code, 2 runs (95 atoms): 337 to 733 s each on 16 vCPUs (AMD EPYC)."]}